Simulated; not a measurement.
{"formula": "La2Rh2Ir3B4", "space_group": "Fmmm", "property": "orbital make-up of the electronic states", "method": {"name": "r²SCAN, with Löwdin's projections of the states", "program": "our DFT code", "known_error": "In our tests on 61 crystals, our DFT code and VASP agreed within 0.05 eV on a centre and 1 point on a share nine times in ten, but another choice of orbitals often changes a share by 10 to 60% of itself, and typically moves a centre by 0.1 eV, or by 0.3 for an early metal's d and 0.7 for a metal's p."}, "notes": ["Our DFT code projects the states on free atoms' orbitals, made orthogonal by Löwdin's method, and our own script averages over energy, so counts and shares are approximate.", "A shell's centre is the mean energy of the middle 80% of its filled states, over all its element's atoms, and its marks are the means around their 10% and 90% points. Its count includes its share of the bonds, so a formally empty shell has one too.", "Energies are from the Fermi level, and states are counted down to −12 eV, or −17 for La 5d and B 2p. A shell may have gaps between its marks, so its centre is a mean and needn't be a level. Weight in a distant band can pull a mark far out, and the centre too.", "Densities of states are of both spins, and are converged to about 5%, except beside narrow peaks and in dips. Those at the Fermi level are averaged over about 0.1 eV, so beside a steep edge they take in its tail.", "The rest of the states lies in shells that aren't named, such as most elements' outer s, or in no orbital, as between the atoms. Most metals' empty p shells aren't projected on, so their neighbours' counts and shares take in part of that weight.", "The d shell of La is wide enough to take in part of the neighbours' states, so its weight in the filled states and at the Fermi level can be too high.", "The f shell of La is empty in the free atom, so its count is mixed in from other states, and its weight in the filled states and at the Fermi level depends much on the projection.", "These states are calculated without spin–orbit coupling, which would split Ir 5d."], "structure": {"cell": {"a": 5.557, "b": 10.037, "c": 11.339}, "sites": [["La", "8i", 0, 0, 0.3569], ["Rh", "8f", 0.25, 0.25, 0.25], ["Ir", "4a", 0, 0, 0], ["Ir", "8e", 0.25, 0.25, 0], ["B", "16m", 0, 0.1627, 0.1287]], "relaxed_in": "r²SCAN", "starting_structure": "a calculated one from the Open Quantum Materials Database"}, "values": {"filled_shells": {"La 5d": {"electrons_per_atom": 2.0, "centre_eV": -3.56, "lower_mark_eV": -7.9, "upper_mark_eV": -0.9}, "La 4f": {"electrons_per_atom": 0.2, "centre_eV": -2.6, "lower_mark_eV": -5.8, "upper_mark_eV": -0.5}, "Rh 4d": {"electrons_per_atom": 8.1, "centre_eV": -4.12, "lower_mark_eV": -6.8, "upper_mark_eV": -2.1}, "Ir 5d": {"electrons_per_atom": 7.8, "centre_eV": -3.97, "lower_mark_eV": -7.2, "upper_mark_eV": -1.8}, "B 2p": {"electrons_per_atom": 2.4, "centre_eV": -4.66, "lower_mark_eV": -7.3, "upper_mark_eV": -1.5}}, "states_at_the_fermi_level_per_eV_per_atom": 0.27, "mean_states_per_eV_per_atom_in_ranges_from_the_fermi_level": {"−1.5 to 0 eV": 0.26, "−0.3 to 0 eV": 0.19, "0 to 0.3 eV": 0.38, "0 to 1.5 eV": 0.63}, "shares_at_the_fermi_level_percent": {"La 5d": 30, "Ir 5d": 21, "B 2p": 18, "Rh 4d": 16, "La 4f": 6, "the rest": 9}, "states_at_the_fermi_level_per_eV_per_atom_of_its_element": {"La 5d": 0.45, "La 4f": 0.09, "Rh 4d": 0.24, "Ir 5d": 0.21, "B 2p": 0.13}}, "ground_state": {"method": "r²SCAN", "program": "our DFT code", "energy_above_hull_meV_per_atom": 37, "magnetic_order": "none"}, "notes_on_the_results": {"notes": ["Within 1.5 eV of the Fermi level the density of states, per eV and atom and averaged over about 0.1 eV, is highest (0.83) at the upper end of that range. Within 1.5 eV of the Fermi level it is lowest (0.097) at −0.50 eV.", "The remaining notes are on the crystal's structure and ground state.", "The crystal lies 37 meV per atom above another structure of this formula, one from OQMD in space group Fmmm too but with its atoms arranged differently."]}, "run_times": {"this_property": ["Our DFT code, r²SCAN single point with density of states (11 atoms, 8×8×8 k-mesh, 15×15×15 k-mesh for the density of states): 24 s on 16 vCPUs (AMD EPYC)."]}}